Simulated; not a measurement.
{"formula": "Mg3CdTe4", "space_group": "P-43m", "property": "a dopant's or impurity's charge states, levels and formation energy", "of": {"defect": "interstitial Ag"}, "series": ["Guests between the atoms in Mg3CdTe4 (P-43m)", "Ag between the atoms in different crystals"], "results": {"r²SCAN+rVV10": {"method": {"name": "r²SCAN+rVV10 supercell at one k-point, searched from several starting structures in PBEsol, corrected for its size, and set against HSE06's band edges, with the energies of the states that are stable or nearly so from a larger supercell of 96 atoms", "program": "VASP 6.6.1 for the supercells and the alignment of the band edges, and our DFT code for the host's permittivities, gap in HSE06 and competing phases, with our own scripts for the search, the relaxations and the size correction", "known_error": "As it's run here, against 10 measured levels of interstitials (all in Si or Ge), this method was 0.08 eV off on average, or 7% of the gap (18% at worst), where guessing mid-gap is 27% off. Any that it didn't find in the gap (2) count as at its edge. That passed our mark. As it's run here, against 33 measured levels of 4d and 5d metals on a site (21 in Si or Ge), this method was 0.18 eV off on average, or 14% of the gap (35% at worst), and mostly too high, where guessing mid-gap is 26% off. Any that it didn't find in the gap (5) count as at its edge. That passed our mark. The tests of the method as it's run here weren't blind: the calculation, and our rules for which values count, were refined after results on those cases had been seen, though nothing was fitted to them. Formation energies were checked only for 8 interstitial 3d metals in Si, and were 0.43 eV (16%) from measured ones on average, and mostly too low.", "formation_energies": "They are VASP's, all lowered by 0.03 eV, which is our DFT code's difference from it on single points at a charge of +1, each with its own elements. That is because VASP's PAW files here are lighter."}, "values": {"host_band_gap_in_HSE06_eV": 2.75, "stable_charges": [1, -1], "transition_levels": [{"charges": "+1/-1", "above_valence_band_eV": 2.45, "below_conduction_band_eV": 0.3}], "formation_energy_with_fermi_level_at_valence_band_top_eV": {"+1": -0.56, "0": 2.04, "-1": 4.34}, "formation_energy_with_fermi_level_in_mid_gap_eV": 0.82, "growth_for_these_energies": {"favours_the_defect": "most", "chemical_potentials_from_elements_at_0_K_eV": {"Ag": 0.0}, "in_equilibrium_with": ["elemental Ag"]}, "capture_of_a_carrier": {"charge_before": -1, "captures": "hole", "zero_phonon_line_eV": 2.3, "relaxation_energy_eV": 0.45, "mean_phonon_energy_meV": null, "huang_rhys_factor": null, "classical_barrier_to_nonradiative_capture_eV": null, "emission_peak_if_radiative_eV": 1.85, "emission_width_at_300_K_eV": null}}, "bader_charges": {"method": "Bader's partition of r²SCAN+rVV10's density in our DFT code, on VASP's structures and spins, in units of e. They are usually much smaller than formal charges.", "by_the_cell's_charge": {"+1": {"guest": 0.0, "nearest_neighbours": [{"element": "Mg", "count": 6, "mean_charge": 1.61, "in_the_perfect_crystal": 1.6}, {"element": "Te", "count": 4, "mean_charge": -1.27, "in_the_perfect_crystal": -1.36}]}, "−1": {"guest": 0.11, "nearest_neighbours": [{"element": "Cd", "count": 1, "mean_charge": -0.29, "in_the_perfect_crystal": 0.62}, {"element": "Te", "count": 3, "mean_charge": -1.32, "in_the_perfect_crystal": -1.36}]}}}, "second_code": {"method": "Our DFT code repeated the stable states in r²SCAN+rVV10 as single points on VASP's structures and spins, with its own PAW files and its own energies of the elements. It then searched each for a lower electronic state, with the spin free and the atoms held. The structures, the band edges, any change in a larger supercell and any hydrogen-like estimate are taken from the first calculation, so those aren't checked.", "levels_above_valence_band": {"(+1/−1)": {"VASP_eV": 2.45, "dft_eV": 2.47, "difference_as_percent_of_the_gap": 0.8}}, "formation_energy_from_the_elements_in_mid_gap": {"VASP_eV": 0.84, "dft_eV": 0.82, "difference_as_percent": -3.0}, "search_by_charge": {"+1": "It found no state more than 0.05 eV lower.", "−1": "It found no state more than 0.05 eV lower."}}, "g0w0": {"method": "Our DFT code ran G₀W₀ from r²SCAN, without spin–orbit coupling, on the host's own cell, with a k-mesh of 3×3×3, and on the defect's closed shells, with the supercell's 48 sites and one k-point. A closed shell's quasiparticle gives the level with the atoms held, and our own code corrects that for the cell's size, taking its charge as a point. VASP's energy of the relaxation that follows is added where an electron leaves, and subtracted where one arrives. A level that takes several electrons at once is the mean of its steps. These levels weren't converged in the cell's size or checked against measurements, and a d or f level can depend strongly on the functional from which G₀W₀ starts.", "host's_gap_eV": 3.29, "levels": {"(+1/−1)": {"r²SCAN+rVV10's_level_as_percent_of_HSE06's_gap": 89, "G₀W₀'s_level_above_its_valence_band_eV": 2.78, "as_percent_of_its_gap": 84, "steps": [{"from_charge": 1, "to_charge": 0, "G₀W₀'s_level_with_the_atoms_held_eV": 3.24, "r²SCAN+rVV10's_relaxation_energy_eV": 0.2, "change_in_a_larger_supercell_eV": -0.03}, {"from_charge": -1, "to_charge": 0, "G₀W₀'s_level_with_the_atoms_held_eV": 2.16, "r²SCAN+rVV10's_relaxation_energy_eV": 0.45, "change_in_a_larger_supercell_eV": -0.05}]}}}}, "HSE06": {"method": {"name": "HSE06 supercell at one k-point, with the atoms relaxed from where r²SCAN+rVV10 left them after a search in PBEsol, and corrected for its size, with r²SCAN+rVV10's changes of energy in a larger supercell of 96 atoms", "program": "Our DFT code, after the semilocal runs in VASP 6.6.1, with our own scripts for the search, the relaxations and the size correction", "known_error": "As it's run here, against 9 measured levels of interstitials (all in Si or Ge), this method was 0.13 eV off on average, or 12% of the gap (28% at worst), where guessing mid-gap is 26% off. Any that it didn't find in the gap (2) count as at its edge. That missed our pass mark, since it lacked over a fifth of the levels. It gave no value for 1 more. As it's run here, against 33 measured levels of 4d and 5d metals on a site (21 in Si or Ge), this method was 0.12 eV off on average, or 10% of the gap (32% at worst), and mostly too high, where guessing mid-gap is 26% off. Any that it didn't find in the gap (6) count as at its edge. That passed our mark. The tests of the method as it's run here weren't blind: the calculation, and our rules for which values count, were refined after results on those cases had been seen, though nothing was fitted to them."}, "values": {"host_band_gap_eV": 2.75, "stable_charges": [1, -1], "transition_levels": [{"charges": "+1/-1", "above_valence_band_eV": 2.49, "below_conduction_band_eV": 0.26}]}}, "DD-RSH-CAM": {"method": {"name": "DD-RSH-CAM supercell at one k-point, with the atoms relaxed from where r²SCAN+rVV10 left them after a search in PBEsol, and corrected for its size, with r²SCAN+rVV10's changes of energy in a larger supercell of 96 atoms", "program": "Our DFT code, after the semilocal runs in VASP 6.6.1, with our own scripts for the search, the relaxations and the size correction", "known_error": "As it's run here, against 9 measured levels of interstitials (all in Si or Ge), this method was 0.23 eV off on average, or 20% of the gap (54% at worst), and mostly too high, where guessing mid-gap is 26% off. Any that it didn't find in the gap (2) count as at its edge. That missed our pass mark, since it lacked over a fifth of the levels. It gave no value for 1 more. As it's run here, against 31 measured levels of 4d and 5d metals on a site (21 in Si or Ge), this method was 0.17 eV off on average, or 13% of the gap (32% at worst), and mostly too high, where guessing mid-gap is 25% off. Any that it didn't find in the gap (6) count as at its edge. That passed our mark. It gave no value for 2 more. The tests of the method as it's run here weren't blind: the calculation, and our rules for which values count, were refined after results on those cases had been seen, though nothing was fitted to them."}, "values": {"host_band_gap_eV": 3.35, "stable_charges": [1, -1], "transition_levels": [{"charges": "+1/-1", "above_valence_band_eV": 2.88, "below_conduction_band_eV": 0.47}]}}}, "agreement": "The functionals r²SCAN+rVV10, HSE06 and DD-RSH-CAM agree that this defect can turn positive (a donor level) or negative (an acceptor level), and that it is stable at a charge of +1 and −1. A level counts here however deep it is, and needn't dope the crystal. The one level that can be compared is (+1/−1): r²SCAN+rVV10, HSE06 and DD-RSH-CAM put it 89%, 91% and 86% of the way up their gaps, and differ by 5% of the gap. These results aren't independent: the hybrids start from r²SCAN+rVV10's structures and spins, or from each other's, and try no other charge, and r²SCAN+rVV10 takes HSE06's band edges.", "formation_energy_from_the_elements_in_mid_gap": {"about": "The guest comes from its element at 0 K, and any atom that it replaces returns to its own, so no compound limits their chemical potentials. The Fermi level is in the middle of HSE06's gap, and each method has its own lowest charge there. The elements have r²SCAN's structures and magnetic orders in each method, but for weak moments and moves worth under 0.05 eV, and any change that r²SCAN found in a larger supercell is added in each. Unless it's noted otherwise, the r²SCAN and rev-vdW-DF2 values are VASP's, shifted by our DFT code's difference from it on single points in r²SCAN. The HSE06 value comes from the same code and supercells as its levels, with no dispersion forces. The rev-vdW-DF2 value comes from single points in VASP on r²SCAN's structures and spins, at each charge within 0.5 eV of the lowest in r²SCAN. HSE06's and rev-vdW-DF2's formation energies haven't been checked against measurements.", "r²SCAN+rVV10": {"program": "VASP, shifted towards our DFT code", "charge": 1, "energy_eV": 0.82}, "HSE06": {"program": "our DFT code", "charge": 1, "energy_eV": 0.67, "by_charge_with_fermi_level_at_valence_band_top_eV": {"+1": -0.71, "−1": 4.28}}, "rev-vdW-DF2": {"program": "VASP, shifted towards our DFT code", "charge": 1, "energy_eV": 0.8}, "agreement": {"on_the_sign": "they agree", "spread_eV": 0.15, "spread_as_percent_of_the_mean_size": 20}}, "explaining_quantities": {"about": "These are for the first supercell, and the charges that came out stable, except those whose energy is only an estimate. Each functional relaxes from the last one's structure, and stops once it's predicted to gain under 8 meV more (16 in r²SCAN, after its first step), so distances may be a few hundredths of an Å off its own minimum, or still the last one's. One k-point can split bonds that should be equal, by as much as 6% for a soft centre in a narrow gap, and so a splitting of that size doesn't show a real distortion. A guest's move off its site may be false too. Orbitals are Kohn–Sham ones at the supercell's one k-point, which misses the band edges, and count from that functional's own valence-band top with no correction for the cell's charge, so they aren't transition levels. The nearest atoms needn't all be bonded.", "host_band_edges_on_r²SCAN+rVV10's_structure_with_the_mean_potentials_aligned": {"r²SCAN+rVV10": {"valence_band_top_eV": 0.0, "conduction_band_bottom_eV": 2.4}, "HSE06": {"valence_band_top_eV": -0.29, "conduction_band_bottom_eV": 2.46}}, "host_static_permittivity_in_r²SCAN_principal_values": [7.9, 7.9, 7.9], "r²SCAN+rVV10": {"moments_and_shares": "within VASP's atomic spheres", "by_charge": {"+1": {"no_atom_moved_in_this_functional": true, "nearest_atoms_Å": {"Te": [2.82, 2.83, 2.83, 2.84], "Mg": [3.21, 3.24, 3.26, 3.27, 3.27, 3.28]}, "largest_move_of_a_host_atom_Å": 0.19, "the_cell's_moment_μB": 0, "highest_filled_orbital": {"eV": -0.28, "percent_on_the_guest": 4}, "lowest_empty_orbital": {"eV": 2.6, "percent_on_the_guest": 22}}, "-1": {"no_atom_moved_in_this_functional": true, "nearest_atoms_Å": {"Te": [2.7, 2.79, 2.8], "Cd": [2.83]}, "largest_move_of_a_host_atom_Å": 2.3, "the_cell's_moment_μB": 0, "highest_filled_orbital": {"eV": 1.64, "percent_on_the_guest": 2}, "lowest_empty_orbital": {"eV": 3.21, "percent_on_the_guest": 2}}}}, "HSE06": {"moments_and_shares": "Hirshfeld's and Voronoi's, in our DFT code", "by_charge": {"+1": {"nearest_atoms_Å": {"Te": [2.84, 2.84, 2.85, 2.86], "Mg": [3.23, 3.26, 3.27, 3.28, 3.28, 3.29]}, "largest_move_of_a_host_atom_Å": 0.2, "the_cell's_moment_μB": 0, "highest_filled_orbital": {"eV": -0.3, "percent_on_the_guest": 2}, "lowest_empty_orbital": {"eV": 3.06, "percent_on_the_guest": 17}}, "-1": {"nearest_atoms_Å": {"Te": [2.7, 2.82, 2.82], "Cd": [2.85]}, "largest_move_of_a_host_atom_Å": 2.28, "the_cell's_moment_μB": 0, "highest_filled_orbital": {"eV": 1.75, "percent_on_the_guest": 1}, "lowest_empty_orbital": {"eV": 3.66, "percent_on_the_guest": 2}}}}, "DD-RSH-CAM": {"moments_and_shares": "Hirshfeld's and Voronoi's, in our DFT code", "by_charge": {"+1": {"nearest_atoms_Å": {"Te": [2.84, 2.84, 2.85, 2.85], "Mg": [3.24, 3.27, 3.28, 3.28, 3.29, 3.29]}, "largest_move_of_a_host_atom_Å": 0.2, "the_cell's_moment_μB": 0, "highest_filled_orbital": {"eV": -0.32, "percent_on_the_guest": 1}, "lowest_empty_orbital": {"eV": 3.71, "percent_on_the_guest": 17}}, "-1": {"nearest_atoms_Å": {"Te": [2.72, 2.84, 2.84], "Cd": [2.86]}, "largest_move_of_a_host_atom_Å": 2.27, "the_cell's_moment_μB": 0, "highest_filled_orbital": {"eV": 1.92, "percent_on_the_guest": 1}, "lowest_empty_orbital": {"eV": 4.29, "percent_on_the_guest": 2}}}}}, "structure": {"host": {"relaxed_in": "r²SCAN+rVV10", "relaxed_by": "our DFT code", "cell": {"a": 6.458}, "sites": [["Mg", "3c", 0, 0.5, 0.5], ["Cd", "1a", 0, 0, 0], ["Te", "4e", 0.2529, 0.2529, 0.2529]], "starting_structure": "an ordered model of a disordered alloy, made by putting other elements into a structure from the Materials Project or the Crystallography Open Database and relaxing it with the learned potential PET-OMat"}, "defect_in_r²SCAN+rVV10": {"supercell_vectors_Å": [[6.458, -6.458, 6.458], [6.458, -6.458, -6.458], [6.458, 12.917, 0.0]], "the_16_nearest_atoms_from_the_guest_by_charge_Å": {"+1": [["Te", -1.64, -1.63, -1.62], ["Te", 1.65, 1.65, -1.6], ["Te", 1.63, -1.62, 1.66], ["Te", -1.64, 1.64, 1.65], ["Mg", 0.01, 0.01, -3.21], ["Mg", -0.02, -3.24, 0.03], ["Mg", 3.26, 0.01, 0.04], ["Mg", 0.0, 3.27, 0.03], ["Mg", -3.27, -0.01, 0.03], ["Mg", -0.02, 0.01, 3.28], ["Te", 1.58, -1.58, -4.86], ["Te", 1.58, -4.87, -1.55], ["Te", -1.58, 1.58, -4.87], ["Te", 4.88, -1.58, -1.56], ["Te", -1.6, 4.87, -1.57], ["Te", 1.61, 4.86, 1.63]], "-1": [["Te", -1.17, 1.15, -2.15], ["Te", 2.16, 1.22, 1.28], ["Te", -1.21, -2.16, 1.3], ["Cd", 1.92, -1.89, 0.88], ["Te", 2.16, -2.14, -2.1], ["Mg", -2.63, 2.64, -0.34], ["Mg", -2.7, -0.53, 2.93], ["Mg", 0.55, 2.73, 2.93], ["Mg", 0.59, 2.7, -3.61], ["Mg", -2.71, -0.63, -3.6], ["Te", -4.26, 1.04, 1.26], ["Te", -1.04, 4.27, 1.26], ["Mg", 3.78, 2.68, -0.41], ["Mg", -2.69, -3.77, -0.38], ["Mg", 0.72, -3.67, 2.79], ["Mg", 3.69, -0.69, 2.79]]}}}, "notes": {"on all the methods": ["Charges from +3 to −1 were calculated, in a supercell of 48 atoms whose images lie 11.2 Å apart. There, at one mean-value k-point, away from Γ, VASP relaxed 99 defect structures with PBEsol, and then, with r²SCAN+rVV10, the best at each charge that the defect held. A relaxation stops, often at its first step in the second functional, once it is predicted to gain under 4 meV more in the first or 8 meV in the second (16 after its first step), and that gain is counted. One that runs out of steps may have up to 50 meV left. The size correction (after Kumagai and Oba) uses a static permittivity of 7.9. Of the structures in PBEsol, 72 began from random places, at charges of +1, 0 and −1. An earlier best structure at each such charge was also relaxed further in PBEsol, towards a tolerance of 0.2 meV. Where PBEsol left other forms near the best there, the lowest few were relaxed in r²SCAN+rVV10 too. Last, two in PBEsol began from the best structure of a nearby charge. That stage, with its finds carried to nearby charges, lowered the first supercell's own state by 0.48 eV at −1. Since the first supercell's size can decide between close structures, one more of them, at a charge of −1, was relaxed in r²SCAN+rVV10 in a larger one too. No clearly lower state came of that.", "Only its likeliest places and some random ones were calculated, so a lower one may have been missed.", "A guest that takes a host atom's site, and leaves that atom between the others, can count as this defect too, but the search often misses such forms. The values aren't compared with those of the two as separate defects, which may cost less.", "At a charge of −1 it has pushed one Cd so far that it may have taken that atom's site, and left that atom as the interstitial. The two may then cost less apart.", "Only the nearest neighbours are listed, so longer bonds may be left out.", "Every value leaves out spin–orbit coupling, which in r²SCAN+rVV10 narrows the host's gap by 0.26 eV (11%).", "The host was relaxed with its symmetry kept. On a coarser k-mesh that both codes took, VASP's gap with the supercell's PAW files differs from our DFT code's in HSE06 by −0.081 eV (−3.0%), and in DD-RSH-CAM by −0.085 eV (−2.5%). The conduction-band bottom is set by our DFT code's gap, so depths below it from VASP's cells would change by as much against VASP's own.", "DD-RSH-CAM's share of exact exchange comes from the electronic permittivity in r²SCAN, and wasn't made self-consistent. Fitted to the screening in the random-phase approximation on r²SCAN's bands, its inverse range is 1.11 Å⁻¹.", "The search can still miss a lower structure. In 91 settled defects of a random sample, twelve further random starting structures at each charge that they held lowered the least energy at some Fermi level by over 0.1 eV in 11, in r²SCAN's first supercell. The median of those falls was 0.4 eV (17% of the gap), and the largest 1.9 eV. Counting unstable charges too, 27 of 424 states fell by over 0.1 eV. This record's search had one more round than was tested there, and how often that still misses a structure wasn't measured.", "At a charge of −1, the search's last stage replaced its earlier state, for a gain of under 0.5 eV. That earlier state could still be the lower in a larger supercell or a hybrid.", "To scale any error here, 0.1 eV is 3.6% of this crystal's gap in HSE06. The tests and other runs of ours that the methods' notes cite mostly used earlier builds of the programs."], "on r²SCAN+rVV10": ["Aligned by the mean electrostatic potential, HSE06's valence-band top lies 0.29 eV below r²SCAN+rVV10's, and its conduction-band bottom 0.06 eV above r²SCAN+rVV10's, whose gap is 2.40 eV with the supercell's settings. Unless it is said below, a deep level stays put while those edges move, so its depth changes by that edge's shift.", "With r²SCAN+rVV10, VASP also relaxed the states that are stable or nearly so in a larger supercell, of 96 atoms whose images lie 15.8 Å apart, and corrected them likewise. That changed their energies by 0.00 eV at +1, −0.03 eV at 0 and −0.08 eV at −1. The results include those changes, while the structures and the relaxation that follows a capture are the first cell's. Any other charge takes the change of the nearest one that was repeated. Counting from the valence-band top, the first cell alone gave (+1/−1) at 2.49 eV.", "The level (+1/−1) takes more than one electron at once (negative U), and there the charge 0 lies 0.15 eV higher.", "At a charge of +1, it has 4 Te at 2.83 Å and 6 Mg at 3.21 to 3.28 Å. At a charge of −1, it has 3 Te at 2.70 to 2.80 Å and 1 Cd at 2.83 Å, and one Cd atom has moved 2.3 Å away from it.", "At a charge of −1 the defect can capture a hole from the valence-band top, which frees 2.30 eV. The atoms then rearrange, by 54.8 amu^½ Å in mass-weighted distance, and give 0.45 eV to phonons, so the emission peaks at 1.85 eV. Of that relaxation, 0.08 eV is the correction for the cell's size, mostly for the ions' polarisation beyond it. The motion and its forces are only those within the cell. An atom moves by 1.5 Å or more, even to the nearest copy of the final structure. Any error in HSE06's gap passes into these energies. So this capture's relaxation probably includes a step from one well to another, which one pair of parabolas doesn't describe, and no phonon energy, Huang–Rhys factor, barrier or width is given. This capture is at the level (0/−1), 2.30 eV above the valence-band top and 0.46 eV below the conduction-band bottom. That isn't among the levels above, since the state at a charge of 0 misses being stable by 0.15 eV where it comes nearest. In that state, with one unpaired electron, it has 4 Te at 2.91 Å and 6 Mg at 3.17 to 3.20 Å. This isn't the light of a transition within Ag's own d or f shells, which wasn't calculated. In our tests of an earlier version of this method in GaN, emission peaks were 0.15 to 0.9 eV too low, or 4 to 26% of its gap.", "Where Ag has a partly filled d or f shell, its levels are less sure, since r²SCAN misplaces such a shell.", "With the Fermi level less than 0.56 eV above the valence-band top its energy is below zero, so it would form until it had pushed the Fermi level back.", "HSE06 often makes so wide a gap too narrow, by a few tenths of an eV or, in the widest, by over 2 eV, so levels may lie further from one edge or both than is given, and one just inside the true gap may be missed. The edges' error also passes into the formation energies of charged states, and of those with a shallow or localised carrier.", "The chemical potentials rest on energies at 0 K in r²SCAN+rVV10, by our DFT code, of the elements, the host and any competing phases, each relaxed within its symmetry and searched for lower magnetic states in small cells. Those phases were picked from lists of known and predicted crystals by earlier calculations and learned potentials' estimates, so one may have been missed. Unmeasured cells that seem to be only the host with a little of the guest weren't counted."], "on HSE06": ["Our DFT code then relaxed the perfect cell and three of the defect's structures in HSE06, on the same lattice but without dispersion forces. The perfect cell's atoms hardly moved. The valence-band top and the gap of 2.75 eV are HSE06's by our DFT code for the crystal's own cell, whose atoms were relaxed likewise, but on a k-mesh and with its symmetry kept. That hardly changed the gap.", "At each structure's end our DFT code searched for a lower electronic state, with the net spin free. The atoms were held in that search, so it can miss a state that is lower only once they have moved. For the states that count it found none more than 0.03 eV lower.", "With r²SCAN+rVV10, VASP also relaxed the states that are stable or nearly so in a larger supercell, of 96 atoms whose images lie 15.8 Å apart, and corrected them likewise. That changed their energies by 0.00 eV at +1, −0.03 eV at 0 and −0.08 eV at −1. HSE06 wasn't run in that cell, and its energies at those charges are given the same changes. Any other charge takes the change of the nearest one that was repeated.", "As the Fermi level rises through the gap, the defect's charge goes from +1 to −1. (+1/−1) lies 2.49 eV above the valence-band top and 0.26 eV below the conduction-band bottom. It takes more than one electron at once (negative U), and there the charge 0 lies 0.19 eV higher.", "Counting from the valence-band top, the study from r²SCAN+rVV10's energies, in the same gap, has (+1/−1) at 2.45 eV.", "At a charge of +1, it has 4 Te at 2.85 Å and 6 Mg at 3.23 to 3.29 Å. At a charge of −1, it has 3 Te at 2.70 to 2.82 Å and 1 Cd at 2.85 Å, and one Cd atom has moved 2.3 Å away from it.", "The defect's own relaxation in HSE06 gained 0.01 eV at +1, 0.01 eV at 0 and 0.01 eV at −1.", "The following capture's numbers are only for information, and aren't settled, since one of its two states isn't counted as stable. At a charge of −1 the defect can capture a hole from the valence-band top, which frees 2.31 eV. The atoms then rearrange, by 54.7 amu^½ Å in mass-weighted distance, and give 0.48 eV to phonons, so the emission peaks at 1.83 eV. Of that relaxation, 0.08 eV is the correction for the cell's size, mostly for the ions' polarisation beyond it. The motion and its forces are only those within the cell. An atom moves by 1.5 Å or more, even to the nearest copy of the final structure. Any error in HSE06's gap passes into these energies. So this capture's relaxation probably includes a step from one well to another, which one pair of parabolas doesn't describe, and no phonon energy, Huang–Rhys factor, barrier or width is given. This capture is at the level (0/−1), 2.31 eV above the valence-band top and 0.44 eV below the conduction-band bottom. That isn't among the levels above, since the state at a charge of 0 misses being stable by 0.19 eV where it comes nearest. In that state, with one unpaired electron, it has 4 Te at 2.93 Å and 6 Mg at 3.18 to 3.22 Å.", "Where Ag has a partly filled d or f shell, its levels are less sure, since its starting structures and spins come from semilocal functionals, and a hybrid too can misplace such a shell.", "HSE06 often makes so wide a gap too narrow, by a few tenths of an eV or, in the widest, by over 2 eV, so levels may lie further from one edge or both than is given, and one just inside the true gap may be missed."], "on DD-RSH-CAM": ["Our DFT code then relaxed the perfect cell and three of the defect's structures in DD-RSH-CAM, on the same lattice but without dispersion forces. The perfect cell's atoms moved by up to 0.01 Å, which gained 0.00 eV, and the defect's structures were given the same moves beforehand. The valence-band top and the gap of 3.36 eV are DD-RSH-CAM's by our DFT code for the crystal's own cell, whose atoms were relaxed likewise, but on a k-mesh and with its symmetry kept. That narrowed the gap by 0.01 eV. DD-RSH-CAM's share of exact exchange falls from 100% at short range to 18% at long range, which is the inverse of the crystal's electronic permittivity, and is half way between at 0.4 Å.", "At each structure's end our DFT code searched for a lower electronic state, with the net spin free. The atoms were held in that search, so it can miss a state that is lower only once they have moved. For the states that count it found none more than 0.03 eV lower.", "With r²SCAN+rVV10, VASP also relaxed the states that are stable or nearly so in a larger supercell, of 96 atoms whose images lie 15.8 Å apart, and corrected them likewise. That changed their energies by 0.00 eV at +1, −0.03 eV at 0 and −0.08 eV at −1. DD-RSH-CAM wasn't run in that cell, and its energies at those charges are given the same changes. Any other charge takes the change of the nearest one that was repeated.", "As the Fermi level rises through the gap, the defect's charge goes from +1 to −1. (+1/−1) lies 2.88 eV above the valence-band top and 0.47 eV below the conduction-band bottom. It takes more than one electron at once (negative U), and there the charge 0 lies 0.24 eV higher.", "Counting from the valence-band top, the study from r²SCAN+rVV10's energies, in HSE06's gap of 2.8 eV, has (+1/−1) at 2.45 eV. That puts (+1/−1) 0.30 eV below HSE06's conduction-band bottom.", "At a charge of +1, it has 4 Te at 2.85 Å and 6 Mg at 3.24 to 3.29 Å. At a charge of −1, it has 3 Te at 2.72 to 2.84 Å and 1 Cd at 2.86 Å, and one Cd atom has moved 2.3 Å away from it.", "The defect's own relaxation in DD-RSH-CAM gained 0.02 eV at +1, 0.01 eV at 0 and 0.03 eV at −1.", "The following capture's numbers are only for information, and aren't settled, since one of its two states isn't counted as stable. At a charge of −1 the defect can capture a hole from the valence-band top, which frees 2.64 eV. The atoms then rearrange, by 54.7 amu^½ Å in mass-weighted distance, and give 0.42 eV to phonons, so the emission peaks at 2.22 eV. Of that relaxation, 0.08 eV is the correction for the cell's size, mostly for the ions' polarisation beyond it. The motion and its forces are only those within the cell. An atom moves by 1.5 Å or more, even to the nearest copy of the final structure. Any error in DD-RSH-CAM's gap passes into these energies. So this capture's relaxation probably includes a step from one well to another, which one pair of parabolas doesn't describe, and no phonon energy, Huang–Rhys factor, barrier or width is given. This capture is at the level (0/−1), 2.64 eV above the valence-band top and 0.71 eV below the conduction-band bottom. That isn't among the levels above, since the state at a charge of 0 misses being stable by 0.24 eV where it comes nearest. In that state, with one unpaired electron, it has 4 Te at 2.93 Å and 6 Mg at 3.19 to 3.23 Å.", "Where Ag has a partly filled d or f shell, its levels are less sure, since its starting structures and spins come from semilocal functionals, and a hybrid too can misplace such a shell."]}, "run_times": ["HSE06 single point, with a search for lower states, in our DFT code, 2 runs (48 to 49 atoms): 219 to 343 s each on 8 vCPUs (AMD EPYC, Intel Xeon).", "HSE06 relaxation, with a search for lower states, in our DFT code, 5 runs (48 to 49 atoms): 130 to 1,673 s each on 8 vCPUs (AMD EPYC, Intel Xeon).", "HSE06 band edges of the host in our DFT code, 2 runs (8 atoms): 9 to 11 s each on 16 vCPUs (AMD EPYC).", "HSE06 relaxation of the host's own cell in our DFT code (8 atoms): 12 s on 8 vCPUs (Intel Xeon).", "DD-RSH-CAM single point, with a search for lower states, in our DFT code, 2 runs (48 to 49 atoms): 329 to 1,167 s each on 8 vCPUs (AMD EPYC, Intel Xeon).", "DD-RSH-CAM relaxation, with a search for lower states, in our DFT code, 5 runs (48 to 49 atoms): 253 to 1,303 s each on 8 vCPUs (AMD EPYC, Intel Xeon).", "DD-RSH-CAM band edges of the host in our DFT code, 2 runs (8 atoms): 10 to 13 s each on 16 vCPUs (AMD EPYC).", "DD-RSH-CAM relaxation of the host's own cell in our DFT code (8 atoms): 51 s on 8 vCPUs (Intel Xeon).", "HSE06 single point of a reference in our DFT code (1 atoms): 9 s on 8 vCPUs (AMD EPYC).", "r²SCAN+rVV10 single point, with a search for lower states, in our DFT code, 3 runs (48 to 49 atoms): 72 to 157 s each on 8 vCPUs (Intel Xeon).", "r²SCAN+rVV10 single point of a reference in our DFT code (1 atoms): 4 s on 8 vCPUs (AMD EPYC).", "G₀W₀ of the host in our DFT code (8 atoms): 24 s on 16 vCPUs (Intel Xeon).", "G₀W₀ of a doped supercell in our DFT code, 2 runs (49 atoms): 153 to 253 s each on 16 vCPUs (AMD EPYC)."]}